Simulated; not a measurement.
{"formula": "Y2NiPt", "space_group": "P2_1/m", "property": "orbital make-up of the electronic states", "method": {"name": "r²SCAN, with Löwdin's projections of the states", "program": "our DFT code", "known_error": "In our tests on 61 crystals, our DFT code and VASP agreed within 0.05 eV on a centre and 1 point on a share nine times in ten, but another choice of orbitals often changes a share by 10 to 60% of itself, and typically moves a centre by 0.1 eV, or by 0.3 for an early metal's d and 0.7 for a metal's p."}, "notes": ["Our DFT code projects the states on free atoms' orbitals, made orthogonal by Löwdin's method, and our own script averages over energy, so counts and shares are approximate.", "A shell's centre is the mean energy of the middle 80% of its filled states, over all its element's atoms, and its marks are the means around their 10% and 90% points. Its count includes its share of the bonds, so a formally empty shell has one too.", "Energies are from the Fermi level, and states are counted down to −12 eV, or −17 for Y 4d. A shell may have gaps between its marks, so its centre is a mean and needn't be a level. Weight in a distant band can pull a mark far out, and the centre too.", "Densities of states are of both spins, and are converged to about 5%, except beside narrow peaks and in dips. Those at the Fermi level are averaged over about 0.1 eV, so beside a steep edge they take in its tail.", "The rest of the states lies in shells that aren't named, such as most elements' outer s, or in no orbital, as between the atoms. Most metals' empty p shells aren't projected on, so their neighbours' counts and shares take in part of that weight.", "The d shell of Y is wide enough to take in part of the neighbours' states, so its weight in the filled states and at the Fermi level can be too high.", "These states are calculated without spin–orbit coupling, which would split Pt 5d."], "structure": {"cell": {"a": 5.537, "b": 4.322, "c": 7.088, "beta": 90.59}, "sites": [["Y", "2e", 0.1386, 0.25, 0.3143], ["Y", "2e", 0.3598, 0.25, 0.8223], ["Ni", "2e", 0.8824, 0.25, 0.9683], ["Pt", "2e", 0.656, 0.25, 0.4527]], "relaxed_in": "r²SCAN", "starting_structure": "a calculated one from the Open Quantum Materials Database"}, "values": {"filled_shells": {"Y 4d": {"electrons_per_atom": 2.0, "centre_eV": -2.31, "lower_mark_eV": -4.6, "upper_mark_eV": -0.3}, "Ni 3d": {"electrons_per_atom": 8.9, "centre_eV": -1.68, "lower_mark_eV": -2.5, "upper_mark_eV": -1.0}, "Pt 5d": {"electrons_per_atom": 9.0, "centre_eV": -3.59, "lower_mark_eV": -4.7, "upper_mark_eV": -2.3}}, "states_at_the_fermi_level_per_eV_per_atom": 0.66, "mean_states_per_eV_per_atom_in_ranges_from_the_fermi_level": {"−1.5 to 0 eV": 1.03, "−0.3 to 0 eV": 0.59, "0 to 0.3 eV": 0.68, "0 to 1.5 eV": 0.79}, "shares_at_the_fermi_level_percent": {"Y 4d": 60, "Ni 3d": 12, "Pt 5d": 4, "the rest": 24}, "states_at_the_fermi_level_per_eV_per_atom_of_its_element": {"Y 4d": 0.79, "Ni 3d": 0.33, "Pt 5d": 0.11}}, "ground_state": {"method": "r²SCAN", "program": "our DFT code", "energy_above_hull_meV_per_atom": 15, "magnetic_order": "none"}, "notes_on_the_results": {"notes": ["Within 1.5 eV of the Fermi level the density of states, per eV and atom and averaged over about 0.1 eV, is highest (2.03) at −1.40 eV. It stays above half of that from −2.78 to −0.98 eV, which reaches beyond those 1.5 eV. Within 1.5 eV of the Fermi level it is lowest (0.50) at −0.75 eV.", "The remaining notes are on the crystal's structure and ground state.", "The crystal lies 15 meV per atom above another structure of this formula, one from Alexandria in space group P2_1/m too but with its atoms arranged differently."]}, "run_times": {"this_property": ["Our DFT code, r²SCAN single point with density of states (8 atoms, 280 k-points, 1,800-point k-mesh for the density of states): 37 s on 16 vCPUs (Intel Xeon)."]}}